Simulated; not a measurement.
{"formula": "Au3SbS3", "space_group": "R3c", "property": "point defect", "of": {"defect": "P on S's site"}, "method": {"name": "HSE06 supercell at one k-point, with the atoms held where r²SCAN left them after a search in PBEsol, and corrected for its size", "program": "VASP 6.6.1, with our DFT code for the band gap and the permittivities, and pydefect 0.10.1 for the correction"}, "notes": ["Charges from +1 to −3 were calculated, in a supercell of 56 atoms whose images lie 11.0 Å apart. There, at one mean-value k-point, away from Γ, VASP relaxed 17 defect structures with PBEsol, and then, with r²SCAN, the best at each charge that the defect held. A relaxation stops, often at its first step in the second functional, once it is predicted to gain under 4 meV more in the first or 8 meV in the second, and that gain is counted. One that runs out of steps may have up to 50 meV left. The size correction (after Kumagai and Oba) uses a static permittivity of 11.7 to 12.6 by axis.", "Only the nearest neighbours are listed, so longer bonds may be left out.", "The remaining notes are on the crystal's structure and ground state.", "The gap in r²SCAN is typically 20 to 30% too narrow, by our tests."], "caution": "The crystal's structure or ground state is in some doubt; see the notes after the results.", "values": {"host_band_gap_eV": 2.01, "stable_charges": [1, 0, -1], "transition_levels": [{"charges": "+1/0", "above_valence_band_eV": 0.3, "below_conduction_band_eV": 1.71}, {"charges": "0/-1", "above_valence_band_eV": 0.97, "below_conduction_band_eV": 1.04}]}, "structure": {"cell": {"a": 10.952, "c": 9.267}, "sites": [["Au", "18b", 0.0628, 0.281, 0], ["Sb", "6a", 0, 0, 0.3147], ["S", "18b", 0.2102, 0.4445, 0.831]], "relaxed_in": "r²SCAN", "starting_structure": "a guess, made by putting other elements into another crystal's structure, and relaxing or resizing it with learned potentials"}, "ground_state": {"method": "r²SCAN", "program": "our DFT code", "energy_above_hull_meV_per_atom": 3, "magnetic_order": "none"}, "notes_on_the_results": {"notes": ["VASP then ran HSE06 on three of the defect's structures and on the perfect cell, with the atoms held. Those are the states that were stable in r²SCAN or might become so, and the hybrid hasn't tested any other charge. The valence-band top is the perfect cell's highest level, moved by r²SCAN's step from its k-point to the true top, and the gap of 2.0 eV is HSE06's by our DFT code. These values leave out spin–orbit coupling, which narrows the ground state's gap by 0.09 eV.", "As the Fermi level rises through the gap, the defect's charge goes from +1 to 0, then −1. (+1/0) lies 0.30 eV above the valence-band top and 1.71 eV below the conduction-band bottom. (0/−1) lies 0.97 eV above the valence-band top and 1.04 eV below the conduction-band bottom.", "Counting from the valence-band top, the study from r²SCAN's energies, in the same gap, has (+1/0) at 0.44 eV; (0/−1) at 1.02 eV.", "At a charge of −1, it has 3 Au at 2.29 to 2.64 Å and 1 Sb at 2.55 Å, where S had 2 Au at 2.32 Å and 1 Sb at 2.53 Å. At a charge of 0, with one unpaired electron and 54% of the atoms' spin on one P and one Au, it has 3 Au at 2.29 to 2.59 Å and 1 Sb at 2.59 Å, where S had 2 Au at 2.32 Å and 1 Sb at 2.53 Å. At a charge of +1, it has 3 Au at 2.28 to 2.48 Å and 1 Sb at 2.65 Å, where S had 2 Au at 2.32 Å and 1 Sb at 2.53 Å, and lies 0.3 Å off the site.", "The remaining notes are on the crystal's structure and ground state.", "Learned potentials relaxed some other structures of this formula and put them higher, and DFT didn't calculate them, so one may still be lower."], "on_the_method": {"known_error": "Only two deep acceptors' levels were checked, which were 0.06 and 0.13 eV deeper than measured."}}, "run_times": {"this_property": ["Our DFT code, r²SCAN single point (14 atoms, 54 k-points): 14 s on 4 vCPUs (Intel Xeon).", "Our DFT code, HSE06 single point with band energies (14 atoms, 54 k-points, bands at 4 k-points): 2.9 min on 16 vCPUs (Intel Xeon).", "Our DFT code, r²SCAN single point with band energies (14 atoms, 4×4×4 k-mesh, bands at 4 k-points): 12 s on 4 vCPUs (Intel Xeon).", "Our DFT code, r²SCAN DFPT Γ-point phonons, permittivity and Born charges with their ground state (14 atoms, 54 k-points, further k-points of its own for the field's response): 61 s on 16 vCPUs (AMD EPYC).", "pydefect, finite-size charge corrections, 19 runs: 1 to 3 s each on 4 vCPUs (AMD EPYC), summing to 43 s.", "Its runs, timed or not, include those on the perfect crystal, and the semilocal search for the defect's structures."]}}